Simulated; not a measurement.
{"formula": "SrYAu2", "space_group": "P4/mmm", "property": "Bader charges", "method": {"name": "r²SCAN, with Bader's analysis of the density", "program": "our DFT code", "known_error": "In our tests on over 100 crystals, our DFT code's and VASP's mean charges of an element differed by 0.01 e in the median, and by about 0.3 e at most, in perchlorates, where our DFT code's match a calculation with all the electrons."}, "notes": ["A Bader charge is not an oxidation state: in a salt it's usually smaller, and in an alloy it also counts how the atoms share the space.", "Our own script averages the atoms' charges, and gives any maximum of the density on a bond between two like atoms of a non-metal or metalloid to those atoms.", "Electrons between the atoms, as in an electride, count as an atom's unless the density has a maximum there.", "The values leave out spin–orbit coupling."], "structure": {"cell": {"a": 3.681, "c": 7.478}, "sites": [["Sr", "1a", 0, 0, 0], ["Y", "1b", 0, 0, 0.5], ["Au", "2h", 0.5, 0.5, 0.2899]], "relaxed_in": "r²SCAN", "starting_structure": "a calculated one from the Alexandria database"}, "values": {"mean_charges_e": {"Sr": 1.34, "Y": 1.75, "Au": -1.54}, "mean_basin_volumes_Å3": {"Sr": 20.0, "Y": 15.4, "Au": 33.0}}, "ground_state": {"method": "r²SCAN", "program": "our DFT code", "energy_above_hull_meV_per_atom": 47, "magnetic_order": "none"}, "run_times": {"this_property": ["Our DFT code, r²SCAN single point with Bader charges (4 atoms, 1,944 k-points): 19 s on 4 vCPUs (AMD EPYC)."]}}